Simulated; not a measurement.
{"formula": "K3YF6", "space_group": "P2_1/c", "property": "relaxed structure and ground state", "method": {"name": "r²SCAN+D3", "program": "dft", "in_general": "The crystal is relaxed with density functional theory in a plane-wave PAW code, using r²SCAN+D3, with spin. That is r²SCAN, a meta-GGA functional, with the D3(BJ) correction for dispersion forces. DFT starts from a learned potential's guess (PET-MAD or PET-OMat) where that lies near the starting structure, and from the starting structure too where the guess goes far. A few collinear magnetic orders are tried wherever a moment survives, and the relaxation keeps the starting symmetry unless such an order lowers it. All this is at 0 K, for perfectly ordered crystals, without zero-point energy, spin–orbit coupling or a Hubbard U. D3 adds an attraction between pairs of atoms, whose strength goes by their elements and their numbers of neighbours. It is used with Becke–Johnson damping and without its three-body term. D4 has one, but its pair terms differ too, since they depend on charges and have other fitted numbers. In the binding between layers, chains or molecules, that difference outweighed the triples in about half of 38 crystals that we compared. For some elements the pairs' strength can change abruptly with the number of neighbours, which put steps of up to 75 meV per atom in the energies of their measured crystals as we scaled the cells. Such steps turned up with Cr, Mn, Fe, Co, Ni, Ge, Mo, Tc, Ru, Pd, In, Sn, W, Re, Tl and Pb, though seldom with some of them."}, "values": {"volume_Å3_per_atom": 18.19, "density_g_per_cm3": 2.92, "formation_energy_eV_per_atom": -3.611, "band_gap_eV": 7.49, "least_direct_gap_eV": 7.59, "magnetic_order": "none"}, "structure": {"cell": {"a": 6.259, "b": 6.545, "c": 10.73, "beta": 124.13}, "sites": [["K", "2a", 0, 0, 0], ["K", "4e", 0.2224, 0.0572, 0.7432], ["Y", "2d", 0.5, 0, 0.5], ["F", "4e", 0.1686, 0.1786, 0.4485], ["F", "4e", 0.2515, 0.7313, 0.4229], ["F", "4e", 0.3971, 0.0636, 0.2741]], "relaxed_in": "r²SCAN+D3", "starting_structure": "a calculated one from the Materials Project", "before_relaxation": {"space_group": "P2_1/c", "cell": {"a": 6.282, "b": 6.567, "c": 10.779, "beta": 124.17}, "sites": [["K", "2a", 0, 0, 0], ["K", "4e", 0.2237, 0.0563, 0.7431], ["Y", "2d", 0.5, 0, 0.5], ["F", "4e", 0.1695, 0.1776, 0.4501], ["F", "4e", 0.252, 0.7318, 0.4235], ["F", "4e", 0.3944, 0.0634, 0.2741]]}}, "notes_on_the_results": {"notes": ["Relaxed K₃YF₆: space group P2_1/c, 20 atoms in the primitive cell, 18.19 Å³ per atom, 2.92 g/cm³", "Neighbours: K1 has 6 F (2 at 2.55, 2 at 2.61 and 2 at 2.63 Å) [KF₆ octahedron, angles 82 to 98°]. K2 has 8 F at 2.61 to 3.43 Å [1 more F at 3.86 Å]. Y has 6 F (4 at 2.17 and 2 at 2.18 Å) [YF₆ octahedron]. F1 has 1 Y at 2.17 Å and 4 K (2 at 2.55 to 2.64 and 2 at 2.96 to 3.09 Å). F2 has 1 Y at 2.18 Å and 4 K (2 at 2.63, 1 at 2.82 and 1 at 3.43 Å). F3 has 1 Y at 2.17 Å and 3 K (2 at 2.61 and 1 at 2.66 Å). The shortest K–K distance is 3.62 Å and K–Y 3.69 Å.", "Formation energy: −3.611 eV per atom, from bcc K (space group Im-3m), hcp Y (space group P6_3/mmc, ferromagnetic in r²SCAN+D3, unlike the real metal; the moments lower it by about 40 meV per atom) and F₂ molecules.", "Magnetism: no moments survive from a start with parallel spins.", "Band gap (r²SCAN+D3): 7.49 eV, indirect, from the zone-boundary point k = (0.5, 0, 0) to Γ. The least direct gap is 7.59 eV, at Γ. Here k is in the reciprocal axes of the conventional cell."]}, "run_times": {"this_calculation": ["r²SCAN+D3 single point (20 atoms, 24 k-points, spin-polarised): 14 s on 4 vCPUs (AMD EPYC).", "r²SCAN+D3 single point (20 atoms, 96 k-points): 7 s on 16 vCPUs (AMD EPYC).", "r²SCAN+D3 relaxation (20 atoms, 24 k-points, 5 steps): 5 s on 16 vCPUs (AMD EPYC).", "r²SCAN+D3 single point with band energies, 2 runs (20 atoms, 24 k-points): 5 s (bands at 34 k-points) and 7 s (bands at 85 k-points) on 16 vCPUs (AMD EPYC).", "s-dftd3, D3 dispersion energies at several volumes (20 atoms): 1 s on 4 vCPUs (AMD EPYC).", "Together these used 7.4 vCPU-minutes."]}}